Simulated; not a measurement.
{"formula": "KY2CuS4", "space_group": "Cmcm", "property": "band gap", "method": {"name": "HSE06, without phonons or spin–orbit coupling, but for the values that name the coupling", "program": "dft", "known_error": "In our tests on 80 compounds of Cu or Ag, HSE06 missed the measured gap by 0.35 eV on average, and was usually too narrow."}, "notes": ["Coordinates of k are in the reciprocal axes of the conventional cell."], "values": {"band_gap_eV": 1.94, "gap_type": "indirect", "valence_top_at": "Γ", "conduction_bottom_at": "zone-boundary point k = (0, 1, 0)", "least_direct_gap_eV": 2.08, "least_direct_gap_at": "zone-boundary point k = (0, 1, 0)", "band_gap_with_spin_orbit_eV": 1.93}, "structure": {"cell": {"a": 3.951, "b": 13.459, "c": 13.687}, "sites": [["K", "4c", 0, 0.1089, 0.25], ["Y", "8f", 0, 0.3655, 0.0627], ["Cu", "4c", 0, 0.8371, 0.25], ["S", "4a", 0, 0, 0], ["S", "4c", 0, 0.4304, 0.25], ["S", "8f", 0, 0.2631, 0.6117]], "relaxed_in": "r²SCAN", "starting_structure": "a measured one from the Crystallography Open Database"}, "ground_state": {"method": "r²SCAN", "program": "dft", "energy_above_hull_meV_per_atom": 0, "band_gap_eV": 1.19, "magnetic_order": "none"}, "notes_on_the_results": {"notes": ["The gap with spin–orbit coupling is HSE06's, less the 0.01 eV that the coupling takes from the gap in r²SCAN on this structure."]}, "run_times": {"this_property": ["HSE06 single point with band energies (16 atoms, 40 k-points, bands at 2 k-points): 33 s on 16 vCPUs (AMD EPYC).", "r²SCAN+SOC single point with band energies (16 atoms, 24 k-points, with a search for the band edges over many further k-points): 17 s on 16 vCPUs (AMD EPYC).", "Together these used 13 vCPU-minutes.", "Of these, the runs added for a study of the band edges with spin–orbit coupling (methods run: r²SCAN+SOC) used 4.5 vCPU-minutes.", "A calculation may also rest on runs that weren't added for it."]}}